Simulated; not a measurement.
{"formula": "U2RhIn8", "space_group": "P4/mmm", "property": "altermagnetism and spin splitting", "method": {"name": "r²SCAN", "program": "dft", "known_error": "Its classing of a given order agreed with a second analysis for all 137 antiferromagnets in our tests, so it is as sure as the calculated order and structure."}, "notes": ["These values belong to the calculated collinear order, which may well not be the real one, and another order would have others.", "In the calculated order, spins are opposed in all of the U–U pairs at 4.63 Å and in none at 4.68 Å. The real crystal's pattern can be another.", "The values leave out spin–orbit coupling.", "The remaining notes are on the crystal's structure and ground state.", "A partly filled 5f shell has several states in r²SCAN, and a calculation can end in one that is up to 0.1 eV per atom above the lowest, with another gap and another ranking of the magnetic orders. In our tests, r²SCAN's volumes for metals with moments on uranium ran from 4% too small to 7% too large.", "The moments on uranium are the spins alone, without the orbital moment, which opposes the spin and is usually as large or larger. The real moments on uranium, and their order, may be quite different, and in many such metals they vanish.", "DFT can miss strong correlation in the 5f bands of uranium, so the real states at the Fermi level may be quite different.", "r²SCAN can give a metal moments that are too large, or that the real one lacks, and can choose the wrong order."], "values": {"is_altermagnet": false, "largest_spin_moment_within_a_sphere_μB": 2.61}, "measured": ["Measured: ordered moment 1.7 μB (single crystal, for U, single-crystal neutron diffraction)."], "structure": {"cell": {"a": 4.634, "c": 12.2}, "sites": [["U", "2g", 0, 0, 0.3083], ["Rh", "1a", 0, 0, 0], ["In", "2e", 0, 0.5, 0.5], ["In", "2h", 0.5, 0.5, 0.3068], ["In", "4i", 0, 0.5, 0.1214]], "relaxed_in": "r²SCAN", "starting_structure": "a calculated one from the Materials Project"}, "ground_state": {"method": "r²SCAN", "program": "dft", "energy_above_hull_meV_per_atom": 0, "magnetic_order": "antiferromagnetic"}, "notes_on_the_results": {"notes": ["It isn't an altermagnet, since a translation takes one spin's atoms to the other's, which makes the two spins' bands the same at every k-point. None of the orders that were searched is one."]}}